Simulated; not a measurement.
{"formula": "Y3Cu2Al", "space_group": "P4/mmm", "property": "Bader charges", "method": {"name": "r²SCAN, with Bader's analysis of the density", "program": "our DFT code", "known_error": "In our tests on over 100 crystals, our DFT code's and VASP's mean charges of an element differed by 0.01 e in the median, and by about 0.3 e at most, in perchlorates, where our DFT code's match a calculation with all the electrons."}, "notes": ["Sites are numbered by element in the order of the structure's list, and are given only where an element's atoms differ by 0.05 e or more.", "A Bader charge is not an oxidation state: in a salt it's usually smaller, and in an alloy it also counts how the atoms share the space.", "Our own script averages the atoms' charges, and gives any maximum of the density on a bond between two like atoms of a non-metal or metalloid to those atoms.", "Electrons between the atoms, as in an electride, count as an atom's unless the density has a maximum there."], "values": {"mean_charges_e": {"Y": 1.47, "Cu": -1.51, "Al": -1.39}, "charges_of_unlike_sites_e": {"Y1": 1.53, "Y2": 1.44}, "mean_basin_volumes_Å3": {"Y": 17.0, "Cu": 25.1, "Al": 29.0}}, "structure": {"cell": {"a": 3.481, "c": 10.741}, "sites": [["Y", "1a", 0, 0, 0], ["Y", "2g", 0, 0, 0.3214], ["Cu", "2h", 0.5, 0.5, 0.1645], ["Al", "1d", 0.5, 0.5, 0.5]], "relaxed_in": "r²SCAN", "starting_structure": "a calculated one from the Alexandria database"}, "ground_state": {"method": "r²SCAN", "program": "our DFT code", "energy_above_hull_meV_per_atom": 31, "magnetic_order": "none"}, "run_times": {"this_property": ["Our DFT code, r²SCAN single point with Bader charges (6 atoms, 726 k-points): 13 s on 4 vCPUs (AMD EPYC)."]}}